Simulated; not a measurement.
{"formula": "Ca2FeReO6", "space_group": "P2_1/c", "property": "surface energy and work function", "of": {"face": "(0 0 1)", "terminations": ["Ca2O2, with 2 O at 1.57 Å beneath it as cut", "2 O, with FeRe at 0.35 Å beneath it as cut"]}, "method": {"name": "r²SCAN on a slab", "program": "dft", "known_error": "In our r²SCAN tests on four faces of Fe and Ni, work functions were 0.25 to 1.0 eV too low, and Fe's mean surface energy matched measurement; other magnets' are untested."}, "notes": ["The slab was started in the crystal's magnetic order, and no other was tried at the face.", "The surface stress is rough: in our test on one face of a metal, it went from 0.8 to 1.9 N/m with the mesh and the thickness.", "The moments are sizes, for each element's outermost atoms, however deep those lie. Each is within a sphere whose radius is about 0.4 of its atom's shortest bond, so a change in that bond at the face changes the value by that alone.", "The cut breaks 20.1 Ca–O (2.35 to 2.69 Å), 3.4 Fe–O (2.02 Å) and 3.4 Re–O (1.93 Å) bonds per nm², for the two new faces together.", "The slab's two sides differ, so its energy and stress are their means, and any pair of numbers is in the order of the terminations.", "The slab's atoms weren't shaken in DFT, so any distortion that orders the orbitals at the face may have been missed. In our tests with a U on six faces whose ions have a choice of orbitals, shaking lowered two surface energies, by 12 and 23%.", "The slab is bare and stoichiometric. A learned potential (PET-OMat) chose its cut and starting positions, from which r²SCAN relaxed it, with its middle held. A reconstruction may have been missed, and no other thickness was tried.", "The values leave out spin–orbit coupling.", "The remaining notes are on the crystal's structure and ground state.", "Without a U, r²SCAN can turn an insulating oxide or halide with moments into a metal.", "The magnetic orders were compared without spin–orbit coupling, which is strong on Re, and can change which is lowest.", "r²SCAN can give a metal moments that are too large, or that the real one lacks, and can choose the wrong order."], "caution": "Some of these results are doubtful; see the notes after them.", "values": {"mean_surface_energy_J_per_m2": 1.3, "work_function_eV": [2.41, 5.07], "mean_tensile_surface_stress_averaged_over_directions_N_per_m": 0.7, "outer_atoms_move_out_from_slab_middle_A": [{"O": 0.01, "Ca": -0.21}, {"O": {"least": -0.17, "greatest": 1.22}}], "moment_within_spheres_of_topmost_atoms_μB": [{"Fe": 3.72, "Re": 0.76}, {"Fe": 3.34, "Re": 0.28}], "their_moment_within_spheres_in_the_crystal_μB": [{"Fe": 3.73, "Re": 0.7}, {"Fe": 3.73, "Re": 0.7}]}, "structure": {"cell": {"a": 5.372, "b": 5.546, "c": 9.341, "beta": 124.94}, "sites": [["Ca", "4e", 0.2363, 0.0519, 0.7489], ["Fe", "2a", 0, 0, 0], ["Re", "2d", 0.5, 0, 0.5], ["O", "4e", 0.1646, 0.1995, 0.4558], ["O", "4e", 0.2572, 0.7103, 0.4537], ["O", "4e", 0.3413, 0.0252, 0.2558]], "relaxed_in": "r²SCAN", "starting_structure": "a calculated one from the Materials Project", "slab": {"atoms": 40, "thickness_A": 15.3, "surface_cell": {"a": 5.37, "b": 5.55, "gamma": 90.0}}}, "ground_state": {"method": "r²SCAN", "program": "dft", "energy_above_hull_meV_per_atom": 0, "magnetic_order": "ferrimagnetic"}, "notes_on_the_results": {"notes": ["Relaxing moves O atoms by up to 1.8 Å, so the values are of a face that has rearranged, and may no longer end as it was cut.", "In r²SCAN+U (U = 2.5 eV on Fe) the crystal has a gap of 0.14 eV. Here it's relaxed and cut without the U, which our slabs keep only for closed shells, or for magnets with a clear gap. The slab's d or f electrons may still have settled in other orbitals than the crystal's, which isn't checked directly."]}, "run_times": {"this_property": ["The learned potential PET-OMat, first guess at the structure, which DFT may not use (20 atoms): 7 s on 4 vCPUs (Intel Xeon).", "The learned potential PET-OMat, screening and relaxations of candidate slabs, 3 runs (at most 96 atoms): from 1.8 min (1 face) to 5.0 min (14 faces) on 16 vCPUs, summing to 9.1 min.", "r²SCAN relaxation in a fixed cell (40 atoms, 35 k-points, spin-polarised, cell with vacuum, 8 steps): 10 s on one H100 GPU.", "r²SCAN relaxation in a fixed cell, 2 runs (40 atoms, spin-polarised, cell with vacuum, 7 steps): 4.9 min (35 k-points) and 7.3 min (49 k-points) on 16 vCPUs (Intel Xeon).", "r²SCAN single point, 6 runs (spin-polarised): from 53 s (20 atoms, 1,056 k-points) to 7.2 min (40 atoms, 110 k-points, cell with vacuum) on 16 vCPUs, summing to 21 min.", "r²SCAN single point with band energies, 2 runs (40 atoms, spin-polarised, cell with vacuum): 6.9 min (80 k-points, bands at 22 k-points) and 8.0 min (88 k-points, bands at 29 k-points) on 16 vCPUs (Intel Xeon).", "Together these used 15 vCPU-hours and 10 s of an H100.", "These runs were for 3 cuts of its faces together."]}}